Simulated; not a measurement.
{"formula": "La2YIn9", "space_group": "P4/mmm", "property": "plasma frequency and Fermi velocity", "method": {"name": "r²SCAN", "program": "The DFT code and BoltzTraP2 26.3.1", "known_error": "In our tests on 28 metals, its plasma frequencies missed the measured ones by 13% in the median and were mostly too high, most of all in the magnets Fe and FeSn, at 1.7 and 2.6 times the measured."}, "notes": ["BoltzTraP2 interpolated the bands from 2940 irreducible k-points. The sums over the Fermi surface are at 300 K, without spin–orbit coupling. The plasma frequency is Drude's, unscreened. All electrons are taken to have one mean free path λ, which isn't calculated. Correlations that make electrons heavier are left out."], "structure": {"cell": {"a": 4.721, "c": 14.135}, "sites": [["La", "2g", 0, 0, 0.3287], ["Y", "1a", 0, 0, 0], ["In", "1c", 0.5, 0.5, 0], ["In", "2e", 0, 0.5, 0.5], ["In", "2h", 0.5, 0.5, 0.3321], ["In", "4i", 0, 0.5, 0.1599]], "relaxed_in": "r²SCAN", "starting_structure": "a calculated one from the Alexandria database"}, "values": {"plasma_frequency_eV": 5.17, "rms_fermi_velocity_1e5_m_per_s": 7.31, "resistivity_times_mean_free_path_1e-16_ohm_m2": 14.6, "lowest_plasma_frequency_eV": 5.14, "highest_plasma_frequency_eV": 5.24, "resistivity_times_mean_free_path_along_best_axis_1e-16_ohm_m2": 14.6, "resistivity_times_mean_free_path_along_worst_axis_1e-16_ohm_m2": 14.7}, "ground_state": {"method": "r²SCAN", "program": "dft", "energy_above_hull_meV_per_atom": 5, "magnetic_order": "none"}, "notes_on_the_results": {"notes": ["The plasma frequency is 5.14 eV in the ab plane and 5.24 along c, with a root mean square of 5.17. On their own k-mesh, these sums have 0.50 states per eV and atom at the Fermi level.", "The resistivity times λ is 14.6 × 10⁻¹⁶ Ω m² in the ab plane and 14.7 along c, with a harmonic mean of 14.6."]}, "run_times": {"this_property": ["r²SCAN single point with band energies (12 atoms, 144 k-points, bands at 40 k-points): 25 s on 4 vCPUs (AMD EPYC).", "r²SCAN single point with band energies, 11 runs (12 atoms, 144 k-points): from 11 s (bands at 84 k-points) to 69 s (bands at 1,470 k-points) on 16 vCPUs (AMD EPYC), summing to 6.6 min.", "BoltzTraP2, band interpolation and Boltzmann transport, 6 runs (12 atoms, 8 bands): from 6 s (40 irreducible k-points) to 61 s (2,940 irreducible k-points) on 4 vCPUs (AMD EPYC), summing to 1.7 min.", "Together these used 1.9 vCPU-hours."]}}